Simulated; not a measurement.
{"formula": "Ba2Sn2Sb2P", "space_group": "C2/m", "property": "relaxed structure and formation energy", "method": {"name": "r²SCAN+rVV10", "program": "dft"}, "notes": ["A learned potential took the relaxation's first steps, and DFT finished it. No distortion of lower symmetry was looked for, except any that an order of spins or orbitals brings, so the crystal may be unstable against one.", "The values with spin–orbit coupling rest on a further run, with no atom moved. All the others leave it out.", "The hull is built from a list of measured and predicted phases of these elements, in the same method. Most of those were relaxed by a learned potential and then loosely by DFT, which in a few left the potential's cell as it was.", "The states at the Fermi level are averaged over about 0.1 eV.", "Our list of phases has no other structure of this formula, so none was compared."], "structure": {"cell": {"a": 13.092, "b": 4.237, "c": 9.517, "beta": 119.26}, "sites": [["Ba", "4i", 0.4569, 0, 0.7184], ["Sn", "4i", 0.2255, 0, 0.1176], ["Sb", "4i", 0.1662, 0, 0.6465], ["P", "2a", 0, 0, 0]], "relaxed_in": "r²SCAN+rVV10", "before_relaxation": {"source": "a calculated one from the Alexandria database", "space_group": "C2/m", "cell": {"a": 13.218, "b": 4.35, "c": 9.681, "beta": 121.15}, "sites": [["Ba", "4i", 0.447, 0, 0.7211], ["Sn", "4i", 0.2295, 0, 0.1156], ["Sb", "4i", 0.1465, 0, 0.6395], ["P", "2a", 0, 0, 0]]}}, "values": {"formation_energy_eV_per_atom": -0.724, "energy_above_hull_meV_per_atom": 60, "cohesive_energy_eV_per_atom": 3.66, "band_gap_eV": 0.0, "states_at_fermi_level_per_eV_per_atom": 0.27, "unenhanced_sommerfeld_coefficient_mJ_per_K2_per_mol_of_atoms": 0.64, "density_g_per_cm3": 5.67, "volume_Å3_per_atom": 32.9, "magnetic_order": "none", "formation_energy_with_spin_orbit_eV_per_atom": -0.726, "band_gap_with_spin_orbit_eV": 0.0, "states_at_fermi_level_with_spin_orbit_per_eV_per_atom": 0.28, "dimensions_of_bonding": 3, "is_polar": false, "nearest_neighbours_Å": {"Sn–P": 2.6, "Sn–Sb": 2.9, "Ba–P": 3.24}, "neighbours": {"Ba": "2 P at 3.24 Å, 5 Sb (1 at 3.52, 2 at 3.70 and 2 at 3.78 Å) and 1 Sn at 3.66 Å", "Sn": "1 P at 2.60 Å, 2 Sb at 2.90 Å and 2 Sn at 3.36 Å", "Sb": "2 Sn at 2.90 Å (94° apart) and 5 Ba (1 at 3.52, 2 at 3.70 and 2 at 3.78 Å)", "P": "2 Sn at 2.60 Å (180° apart) and 4 Ba at 3.24 Å [PSn₂Ba₄ octahedron, angles 82 to 98°]"}, "shortest_distances_of_other_pairs_Å": {"Sb–Sb": 3.85}, "lowest_mixture_of_other_formulas": [{"formula": "Ba2Sb3", "space_group": "P2_1/c", "share_of_atoms": 0.417, "formation_energy_eV_per_atom": -1.057, "structure_is_from": "the Materials Project"}, {"formula": "Ba3Sn2P4", "space_group": "P2_1/c", "share_of_atoms": 0.321, "formation_energy_eV_per_atom": -0.964, "structure_is_from": "the Materials Project"}, {"formula": "Sn", "share_of_atoms": 0.196}, {"formula": "Ba2Sn3Sb6", "space_group": "Pnma", "share_of_atoms": 0.066, "formation_energy_eV_per_atom": -0.525, "structure_is_from": "the Materials Project"}], "energy_above_that_mixture_meV_per_atom": 60}, "notes_on_the_results": {"notes": ["The formation energy is relative to bcc Ba, grey Sn, rhombohedral Sb and black P (measured enthalpies usually start from red P or else from white P, which lies higher).", "No moments survive from a start with parallel spins."], "on_the_method": {"known_error": "On compounds with a large volume per atom in our tests, it missed measured formation enthalpies by 0.06 eV per atom and volumes by 1.7% on average. Its competing phases and elements may have used any of our builds. Put on one zero, their energies agreed within 0.13 meV per atom in nine of ten, but about one magnetic run in fifty ended in another state."}}, "run_times": {"relaxation_and_ground_state": ["The learned potential PET-MAD, first guess at the structure, which DFT may not use (7 atoms): 8 s on 4 vCPUs (AMD EPYC).", "r²SCAN+rVV10 single point, 2 runs (7 atoms): 9 s (144 k-points, light settings) and 15 s (48 k-points, spin-polarised) on 4 vCPUs (AMD EPYC).", "r²SCAN+rVV10 single point, 2 runs (7 atoms): 6 s (144 k-points, spin-polarised, light settings) and 11 s (432 k-points) on 16 vCPUs (AMD EPYC).", "r²SCAN+rVV10 relaxation (7 atoms, 180 k-points, 10 steps): 22 s on 16 vCPUs (AMD EPYC).", "r²SCAN+rVV10 single point with band energies (7 atoms, 200 k-points, bands at 264 k-points): 11 s on 16 vCPUs (AMD EPYC).", "r²SCAN+rVV10 single point with density of states (7 atoms, 108 k-points, 864-point k-mesh for the density of states): 16 s on 16 vCPUs (AMD EPYC).", "r²SCAN+rVV10+SOC single point with density of states (7 atoms, 108 k-points, 864-point k-mesh for the density of states): 30 s on 16 vCPUs (AMD EPYC).", "Together these used 28 vCPU-minutes."]}}